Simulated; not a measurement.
{"formula": "K2NiRh2Se6", "space_group": "C2/m", "property": "spin–orbit splittings at the band edges", "method": {"name": "r²SCAN with spin–orbit coupling", "program": "dft", "known_error": "In our tests on 11 semiconductors with no atom heavier than tellurium, r²SCAN's split-off energies were typically 5% under the measured ones (in Carrier and Wei, arXiv:cond-mat/0403409), while its gaps are usually too narrow, and its spin splittings have had only one test against measurement (Sakano et al., arXiv:1205.3005)."}, "notes": ["The bands, and so the gap, were made self-consistent with spin–orbit coupling, with no atom moved.", "The crystal has an inversion, which with time reversal keeps every level twofold, so no band's spins are split.", "Coordinates of k are in the reciprocal axes of the conventional cell."], "structure": {"cell": {"a": 6.431, "b": 11.142, "c": 7.746, "beta": 106.71}, "sites": [["K", "4g", 0, 0.17, 0], ["Ni", "2c", 0, 0, 0.5], ["Rh", "4h", 0, 0.3323, 0.5], ["Se", "4i", 0.2679, 0, 0.3324], ["Se", "8j", 0.2205, 0.1609, 0.6665]], "relaxed_in": "r²SCAN", "starting_structure": "a calculated one from the Alexandria database"}, "values": {"r²SCAN_gap_without_the_coupling_eV": 0.69, "r²SCAN_gap_with_the_coupling_eV": 0.55, "valence_top_at": "Γ", "conduction_bottom_at": "near k = (0.25, 0.72, 0.19)", "valence_spin_splitting_meV": 0, "valence_spin_splitting_coefficient_α_eV_Å": 0, "conduction_spin_splitting_meV": 0, "conduction_spin_splitting_coefficient_α_eV_Å": 0}, "ground_state": {"method": "r²SCAN", "program": "dft", "energy_above_hull_meV_per_atom": 15, "magnetic_order": "none"}, "notes_on_the_results": {"notes": ["Without the coupling, neither edge is a threefold level that lies clear of the other bands, so no split-off energy is given.", "The remaining notes are on the crystal's structure and ground state.", "At its size, the gap in r²SCAN is typically 20 to 40% too narrow, by our tests, and can be under half the real one."]}, "run_times": {"this_property": ["r²SCAN+SOC single point with band energies (11 atoms, 80 k-points, with a search for the band edges over many further k-points): 47 s on 16 vCPUs (Intel Xeon)."]}}